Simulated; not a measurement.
{"material": "amorphous Al₀.₅Si₀.₅O₁.₀₇N₀.₄₆ on Ga₂AsP", "family": "amorphous insulators on silicon, germanium and other cubic channels", "design": {"channel": "Ga2AsP", "host": "Si", "guest": "Al", "share": 0.5, "nitrogen": 0.3}, "what": "one periodic stack of amorphous Al₀.₅Si₀.₅O₁.₀₇N₀.₄₆ and Ga₂AsP(001), with two interfaces", "formula": "Al30Ga48As20N30O72P20Si30", "method": "A stack is periodic, with two abrupt interfaces on Ga₂AsP(001), and has no native oxide, interlayer, hydrogen or fixed charge. Both of the channel's faces end in Ga. The insulator has just enough extra anions to take the electrons of the faces' cut bonds. The channel is an unstrained, ordered cell of eight atoms, and not a random alloy. The insulator was melted and quenched between the faces by the learned potential PET-MAD, with every mass set to 25 u, under restraints that keep the channel whole, its back bonds free of anions, the anions apart and the film unpolarised. Then r²SCAN relaxed it for up to about eight steps at one k-point, with the channel's inner planes held, and lined up the two sides by the potentials at their atoms. The insulator's edges are medians over 6 cells of the glass alone, which PET-MAD quenched and r²SCAN relaxed. They are from PBE0 with 1/ε∞ of exact exchange, in one snapshot of PET-MAD's zero-point and 300 K vibrations. The channel's edges are HSE06's at r²SCAN's lattice, with the valence edge raised as spin–orbit coupling raises r²SCAN's. The code is our DFT code, but for the channel's lattice and spin–orbit shift and the glass's ε∞, which are VASP's.", "check_against_measurements": {"summary": "This method failed its check, against internal photoemission from one group on 12 channels and photoemission from seven groups on silicon. Between channels, a change in the insulator's conduction edge over the channel's valence edge was 0.68 eV off (root mean square), where 0.5 was allowed and predicting no change gives 0.70. A change of insulator was 0.69 eV off for electrons, against 0.64, and 0.87 for holes, against 0.92. Without silica, both were about twice as far off as predicting no change. Against internal photoemission, the conduction edges of insulators other than silica lay 0.5 eV too low on silicon, on average, and 0.5 eV too high on germanium. Barriers for holes were 0.7 eV too high on average, and Al₂O₃'s and HfO₂'s on silicon 0.9 to 2.3 eV too high. Nine of the alloy channels weren't compared, SiGe among them. The channel's gap, which the barrier for electrons subtracts, is unchecked, as are the density, the permittivity and the bonds.", "properties": {}}, "caveats": ["The potential feels no long-range field, and it sets where the ions near the interface end up, and so the interface's dipole. Melting eight pairs again in r²SCAN moved their mean barriers by up to 0.7 eV, and the standard errors leave that out.", "A stack has a gap if r²SCAN gives it over 0.3 eV at its one k-point. The others are averaged in, and the mean is unsound if they are the majority.", "By our own rule, a cell is partly crystallised if its cations' strongest Bragg peak is over half a perfect crystal's. Glassy ones have 0.15 to 0.4 of it, and some lie between.", "The hybrid's gaps of these glasses can miss those of real films by about 2 eV either way. Silica's is 9.9 eV against a measured 8.9 (Afanas'ev and Stesmans, 2000)."], "this_stack": {"electron_barrier_ev": 3.255, "hole_barrier_ev": 1.345, "r2scan_gap_at_one_k_point_ev": 0.857}, "mean_of_all_stacks": {"electron_barrier_ev": 2.477, "hole_barrier_ev": 2.123, "percent_with_a_gap": 90.0}, "partly_crystallised": false, "strongest_bragg_peak_of_the_cations": 0.139, "mean_atom_of_the_channel_faces": {"bonds_to_insulator_anions": 1.812, "bonds_to_insulator_cations": 0.188, "bonds_along_the_face": 0.0, "share_with_under_four_bonds": 0.25}, "largest_force_left_ev_angstrom": 0.091, "quench_ps": 13.8, "structure_from_learned_potential": {"lattice_angstrom": [[11.115, 0.0, 0.0], [0.0, 11.115, 0.0], [0.0, 0.0, 33.094]], "sites_fractional": [["Ga", 0.0288, 0.0258, 0.4174], ["Ga", 0.2077, 0.2584, 0.4236], ["Ga", 0.0233, 0.5311, 0.4251], ["Ga", 0.2339, 0.7646, 0.4151], ["Ga", 0.4638, 0.9699, 0.413], ["Ga", 0.7292, 0.2685, 0.4301], ["Ga", 0.5242, 0.5316, 0.4096], ["Ga", 0.7229, 0.7551, 0.4231], ["P", 0.1219, 0.3934, 0.3784], ["As", 0.3694, 0.142, 0.3825], ["P", 0.1228, 0.8886, 0.3735], ["As", 0.3669, 0.6337, 0.3763], ["P", 0.6259, 0.3749, 0.377], ["As", 0.867, 0.1391, 0.384], ["P", 0.6181, 0.8757, 0.3762], ["As", 0.8803, 0.6424, 0.3831], ["Ga", 0.0005, 0.2555, 0.338], ["Ga", 0.2524, 0.0102, 0.3355], ["Ga", 0.005, 0.752, 0.3357], ["Ga", 0.2466, 0.5008, 0.3347], ["Ga", 0.5048, 0.2474, 0.3362], ["Ga", 0.7472, 0.0078, 0.3376], ["Ga", 0.5035, 0.7495, 0.3337], ["Ga", 0.7562, 0.5062, 0.3382], ["P", 0.125, 0.125, 0.2939], ["As", 0.375, 0.375, 0.2939], ["P", 0.125, 0.625, 0.2939], ["As", 0.375, 0.875, 0.2939], ["P", 0.625, 0.125, 0.2939], ["As", 0.875, 0.375, 0.2939], ["P", 0.625, 0.625, 0.2939], ["As", 0.875, 0.875, 0.2939], ["Ga", 0.0044, 0.0, 0.2519], ["Ga", 0.2456, 0.25, 0.2519], ["Ga", 0.0044, 0.5, 0.2519], ["Ga", 0.2456, 0.75, 0.2519], ["Ga", 0.5044, 0.0, 0.2519], ["Ga", 0.7456, 0.25, 0.2519], ["Ga", 0.5044, 0.5, 0.2519], ["Ga", 0.7456, 0.75, 0.2519], ["P", 0.125, 0.375, 0.2099], ["As", 0.375, 0.125, 0.2099], ["P", 0.125, 0.875, 0.2099], ["As", 0.375, 0.625, 0.2099], ["P", 0.625, 0.375, 0.2099], ["As", 0.875, 0.125, 0.2099], ["P", 0.625, 0.875, 0.2099], ["As", 0.875, 0.625, 0.2099], ["Ga", 0.0044, 0.25, 0.1679], ["Ga", 0.2456, 0.0, 0.1679], ["Ga", 0.0044, 0.75, 0.1679], ["Ga", 0.2456, 0.5, 0.1679], ["Ga", 0.5044, 0.25, 0.1679], ["Ga", 0.7456, 0.0, 0.1679], ["Ga", 0.5044, 0.75, 0.1679], ["Ga", 0.7456, 0.5, 0.1679], ["P", 0.125, 0.125, 0.1259], ["As", 0.375, 0.375, 0.1259], ["P", 0.125, 0.625, 0.1259], ["As", 0.375, 0.875, 0.1259], ["P", 0.625, 0.125, 0.1259], ["As", 0.875, 0.375, 0.1259], ["P", 0.625, 0.625, 0.1259], ["As", 0.875, 0.875, 0.1259], ["Ga", 0.0043, 0.9992, 0.0841], ["Ga", 0.2452, 0.251, 0.0847], ["Ga", 0.0045, 0.4991, 0.0821], ["Ga", 0.2479, 0.7443, 0.0835], ["Ga", 0.5092, 0.999, 0.0859], ["Ga", 0.7489, 0.2509, 0.0826], ["Ga", 0.515, 0.4915, 0.084], ["Ga", 0.7467, 0.7486, 0.0854], ["P", 0.1436, 0.3805, 0.0384], ["As", 0.3657, 0.1086, 0.0449], ["P", 0.1097, 0.8549, 0.0411], ["As", 0.3862, 0.6219, 0.0422], ["P", 0.6087, 0.3489, 0.0417], ["As", 0.89, 0.1283, 0.0387], ["P", 0.6372, 0.8888, 0.044], ["As", 0.8579, 0.6164, 0.0418], ["Ga", 0.0541, 0.227, 0.0001], ["Ga", 0.2072, 0.0072, 0.0092], ["Ga", 0.9668, 0.7519, 0.9984], ["Ga", 0.3, 0.4767, 0.9949], ["Ga", 0.4092, 0.2092, 0.9841], ["Ga", 0.7737, 0.9863, 0.9977], ["Ga", 0.5233, 0.7534, 0.0091], ["Ga", 0.7296, 0.4693, 0.0035], ["O", 0.2425, 0.9032, 0.8197], ["O", 0.6368, 0.4908, 0.6006], ["O", 0.1327, 0.6639, 0.4454], ["Si", 0.8264, 0.1456, 0.5407], ["N", 0.7211, 0.2583, 0.5487], ["O", 0.0676, 0.9774, 0.7265], ["O", 0.5041, 0.9501, 0.5947], ["Al", 0.1088, 0.7066, 0.497], ["O", 0.0553, 0.4044, 0.6178], ["Si", 0.7351, 0.169, 0.9206], ["O", 0.2791, 0.3782, 0.5814], ["O", 0.4568, 0.5635, 0.6479], ["O", 0.2516, 0.3665, 0.7766], ["Si", 0.963, 0.7934, 0.6304], ["Si", 0.385, 0.4971, 0.8712], ["Al", 0.7735, 0.6679, 0.7779], ["N", 0.4358, 0.0839, 0.8474], ["N", 0.0401, 0.2258, 0.7707], ["Al", 0.2164, 0.6963, 0.7319], ["O", 0.4651, 0.7554, 0.5008], ["O", 0.8486, 0.5749, 0.7441], ["Al", 0.5495, 0.5523, 0.7258], ["Si", 0.3365, 0.4937, 0.7794], ["Al", 0.4293, 0.832, 0.6999], ["Si", 0.5144, 0.8184, 0.6159], ["Si", 0.2139, 0.9324, 0.5407], ["O", 0.7181, 0.0898, 0.9603], ["Si", 0.8591, 0.0054, 0.8623], ["Si", 0.2168, 0.9961, 0.7227], ["O", 0.2665, 0.6276, 0.6884], ["N", 0.9468, 0.75, 0.5102], ["O", 0.8485, 0.4282, 0.9709], ["O", 0.6183, 0.4881, 0.9444], ["N", 0.005, 0.441, 0.4718], ["Al", 0.0321, 0.2103, 0.8266], ["O", 0.9003, 0.1214, 0.5807], ["N", 0.2831, 0.6388, 0.7783], ["Si", 0.5644, 0.4654, 0.6425], ["Si", 0.4042, 0.8789, 0.4887], ["Si", 0.8843, 0.8769, 0.4914], ["O", 0.8451, 0.4845, 0.8891], ["O", 0.0954, 0.8122, 0.6556], ["Al", 0.2338, 0.887, 0.6391], ["Si", 0.6477, 0.5153, 0.4754], ["O", 0.4493, 0.3658, 0.8913], ["O", 0.825, 0.9398, 0.8199], ["Si", 0.1928, 0.2292, 0.7749], ["O", 0.3409, 0.8722, 0.4421], ["Si", 0.1249, 0.4326, 0.5035], ["Si", 0.5791, 0.4754, 0.8126], ["O", 0.5217, 0.959, 0.4669], ["Si", 0.9721, 0.589, 0.7214], ["N", 0.1515, 0.1186, 0.9721], ["Al", 0.7114, 0.8469, 0.6875], ["O", 0.8414, 0.058, 0.746], ["Si", 0.4478, 0.0406, 0.5619], ["O", 0.8843, 0.8993, 0.8937], ["O", 0.3922, 0.5382, 0.5345], ["N", 0.3836, 0.7992, 0.6472], ["Si", 0.7719, 0.5859, 0.8656], ["O", 0.8432, 0.8504, 0.9748], ["O", 0.9109, 0.2075, 0.5047], ["Si", 0.6025, 0.2186, 0.5189], ["Si", 0.8939, 0.4003, 0.9253], ["N", 0.3569, 0.977, 0.5257], ["Si", 0.5166, 0.9955, 0.8171], ["O", 0.2105, 0.8189, 0.5085], ["Al", 0.7132, 0.3394, 0.703], ["O", 0.4505, 0.599, 0.8983], ["Si", 0.3374, 0.6448, 0.6474], ["Al", 0.6597, 0.999, 0.4895], ["Al", 0.6216, 0.2099, 0.777], ["O", 0.2593, 0.6274, 0.6074], ["N", 0.9881, 0.6881, 0.9453], ["O", 0.8595, 0.2818, 0.7014], ["O", 0.5082, 0.3336, 0.6341], ["O", 0.2674, 0.2636, 0.6513], ["O", 0.6437, 0.5256, 0.8541], ["O", 0.2569, 0.1215, 0.7468], ["O", 0.5711, 0.7418, 0.9591], ["N", 0.7396, 0.824, 0.7551], ["N", 0.6417, 0.4762, 0.6871], ["Al", 0.4596, 0.1832, 0.8912], ["O", 0.5114, 0.7083, 0.7249], ["Al", 0.2623, 0.0351, 0.845], ["O", 0.9738, 0.9103, 0.5995], ["O", 0.6291, 0.239, 0.728], ["O", 0.255, 0.3957, 0.4803], ["O", 0.7498, 0.4002, 0.4734], ["O", 0.6314, 0.8096, 0.6439], ["O", 0.1994, 0.1701, 0.8221], ["Al", 0.5849, 0.6349, 0.9223], ["O", 0.3962, 0.1562, 0.5831], ["O", 0.2076, 0.0266, 0.8944], ["O", 0.6027, 0.2502, 0.9199], ["Al", 0.5103, 0.6486, 0.5367], ["N", 0.8815, 0.473, 0.5548], ["O", 0.6339, 0.5689, 0.7765], ["O", 0.0308, 0.3435, 0.8519], ["N", 0.9664, 0.9708, 0.4656], ["N", 0.42, 0.3734, 0.9729], ["O", 0.4858, 0.2971, 0.518], ["O", 0.659, 0.1672, 0.4732], ["O", 0.5133, 0.7188, 0.5818], ["O", 0.2065, 0.5833, 0.9657], ["O", 0.2228, 0.8985, 0.5876], ["Si", 0.1736, 0.1544, 0.6554], ["O", 0.964, 0.0972, 0.8535], ["Al", 0.0086, 0.8441, 0.7044], ["O", 0.2435, 0.4923, 0.8773], ["N", 0.0522, 0.7078, 0.7315], ["Si", 0.7679, 0.9714, 0.7763], ["Al", 0.7464, 0.4003, 0.5815], ["Si", 0.0275, 0.0421, 0.584], ["Al", 0.0406, 0.1008, 0.4918], ["Al", 0.3238, 0.8013, 0.7924], ["N", 0.872, 0.8243, 0.6723], ["O", 0.4342, 0.4666, 0.7441], ["Al", 0.4019, 0.4167, 0.5003], ["N", 0.65, 0.6133, 0.437], ["O", 0.7408, 0.0856, 0.8805], ["N", 0.2925, 0.8597, 0.7332], ["N", 0.1244, 0.1406, 0.4469], ["O", 0.746, 0.8611, 0.4703], ["Si", 0.2348, 0.1297, 0.9266], ["O", 0.8444, 0.4032, 0.629], ["O", 0.5106, 0.4555, 0.4626], ["Al", 0.957, 0.1617, 0.7294], ["O", 0.6388, 0.5677, 0.5199], ["N", 0.6363, 0.0528, 0.7918], ["Si", 0.0794, 0.5706, 0.9443], ["Al", 0.8908, 0.3769, 0.5056], ["N", 0.4292, 0.4876, 0.8224], ["N", 0.1292, 0.5682, 0.5309], ["O", 0.0563, 0.2085, 0.6832], ["N", 0.4834, 0.8581, 0.8002], ["N", 0.1142, 0.1454, 0.6081], ["Al", 0.9703, 0.3459, 0.668], ["O", 0.8257, 0.6523, 0.8273], ["O", 0.0922, 0.3239, 0.5351], ["Al", 0.8601, 0.7817, 0.925], ["O", 0.7359, 0.6845, 0.9027], ["Al", 0.1376, 0.2989, 0.5861], ["O", 0.7911, 0.0082, 0.522], ["Al", 0.3762, 0.2825, 0.614], ["Al", 0.2616, 0.535, 0.5667], ["Si", 0.9418, 0.4951, 0.6054], ["O", 0.2153, 0.2595, 0.9071], ["Al", 0.5747, 0.8275, 0.7561], ["O", 0.0034, 0.4855, 0.6909], ["Al", 0.9516, 0.6292, 0.5477], ["N", 0.0437, 0.4323, 0.93], ["N", 0.3888, 0.1246, 0.9371], ["Si", 0.5231, 0.3805, 0.935], ["N", 0.2345, 0.0224, 0.6716], ["O", 0.8478, 0.2615, 0.9191], ["Al", 0.1378, 0.3781, 0.8863], ["N", 0.0933, 0.0268, 0.5374], ["N", 0.9518, 0.6519, 0.6044], ["O", 0.5692, 0.0774, 0.5327], ["O", 0.5655, 0.9167, 0.71], ["O", 0.6202, 0.3368, 0.8067]]}, "structure_after_r2scan": {"lattice_angstrom": [[11.115, 0.0, 0.0], [0.0, 11.115, 0.0], [0.0, 0.0, 33.094]], "sites_fractional": [["Ga", 0.0266, 0.0214, 0.4165], ["Ga", 0.2028, 0.2619, 0.4278], ["Ga", 0.0197, 0.5235, 0.4243], ["Ga", 0.2293, 0.7597, 0.4148], ["Ga", 0.4596, 0.9666, 0.413], ["Ga", 0.7241, 0.2615, 0.4294], ["Ga", 0.5202, 0.524, 0.4077], ["Ga", 0.718, 0.7476, 0.4222], ["P", 0.1218, 0.3893, 0.3782], ["As", 0.3661, 0.1417, 0.3841], ["P", 0.1217, 0.8855, 0.3727], ["As", 0.365, 0.6321, 0.3761], ["P", 0.6242, 0.3698, 0.3756], ["As", 0.8647, 0.1372, 0.3838], ["P", 0.6159, 0.8744, 0.3762], ["As", 0.8777, 0.6395, 0.383], ["Ga", 0.9998, 0.2537, 0.3382], ["Ga", 0.2522, 0.0102, 0.3362], ["Ga", 0.0031, 0.7495, 0.3355], ["Ga", 0.245, 0.4992, 0.3347], ["Ga", 0.5013, 0.2435, 0.3362], ["Ga", 0.746, 0.0065, 0.3376], ["Ga", 0.5025, 0.7485, 0.3338], ["Ga", 0.7544, 0.5045, 0.3382], ["P", 0.125, 0.125, 0.2939], ["As", 0.375, 0.375, 0.2939], ["P", 0.125, 0.625, 0.2939], ["As", 0.375, 0.875, 0.2939], ["P", 0.625, 0.125, 0.2939], ["As", 0.875, 0.375, 0.2939], ["P", 0.625, 0.625, 0.2939], ["As", 0.875, 0.875, 0.2939], ["Ga", 0.0044, 0.0, 0.2519], ["Ga", 0.2456, 0.25, 0.2519], ["Ga", 0.0044, 0.5, 0.2519], ["Ga", 0.2456, 0.75, 0.2519], ["Ga", 0.5044, 0.0, 0.2519], ["Ga", 0.7456, 0.25, 0.2519], ["Ga", 0.5044, 0.5, 0.2519], ["Ga", 0.7456, 0.75, 0.2519], ["P", 0.125, 0.375, 0.2099], ["As", 0.375, 0.125, 0.2099], ["P", 0.125, 0.875, 0.2099], ["As", 0.375, 0.625, 0.2099], ["P", 0.625, 0.375, 0.2099], ["As", 0.875, 0.125, 0.2099], ["P", 0.625, 0.875, 0.2099], ["As", 0.875, 0.625, 0.2099], ["Ga", 0.0044, 0.25, 0.1679], ["Ga", 0.2456, 0.0, 0.1679], ["Ga", 0.0044, 0.75, 0.1679], ["Ga", 0.2456, 0.5, 0.1679], ["Ga", 0.5044, 0.25, 0.1679], ["Ga", 0.7456, 0.0, 0.1679], ["Ga", 0.5044, 0.75, 0.1679], ["Ga", 0.7456, 0.5, 0.1679], ["P", 0.125, 0.125, 0.1259], ["As", 0.375, 0.375, 0.1259], ["P", 0.125, 0.625, 0.1259], ["As", 0.375, 0.875, 0.1259], ["P", 0.625, 0.125, 0.1259], ["As", 0.875, 0.375, 0.1259], ["P", 0.625, 0.625, 0.1259], ["As", 0.875, 0.875, 0.1259], ["Ga", 0.0042, 0.9994, 0.0833], ["Ga", 0.2452, 0.2491, 0.0843], ["Ga", 0.0043, 0.4982, 0.0815], ["Ga", 0.2476, 0.7433, 0.0831], ["Ga", 0.5101, 0.9982, 0.0856], ["Ga", 0.7495, 0.249, 0.0819], ["Ga", 0.5145, 0.4915, 0.0837], ["Ga", 0.7484, 0.7456, 0.0847], ["P", 0.1428, 0.3777, 0.0384], ["As", 0.3664, 0.1072, 0.0446], ["P", 0.107, 0.8504, 0.0403], ["As", 0.3831, 0.6182, 0.0414], ["P", 0.6038, 0.3438, 0.0424], ["As", 0.8888, 0.1257, 0.037], ["P", 0.6367, 0.8849, 0.0439], ["As", 0.8535, 0.6086, 0.0404], ["Ga", 0.0527, 0.2281, 0.9982], ["Ga", 0.2064, 0.0038, 0.0096], ["Ga", 0.9638, 0.7438, 0.9972], ["Ga", 0.2988, 0.4697, 0.9941], ["Ga", 0.3932, 0.1991, 0.9809], ["Ga", 0.7726, 0.9781, 0.997], ["Ga", 0.5224, 0.7486, 0.0089], ["Ga", 0.7212, 0.4589, 0.0009], ["O", 0.235, 0.8883, 0.8181], ["O", 0.6287, 0.4758, 0.599], ["O", 0.1287, 0.6555, 0.4439], ["Si", 0.8218, 0.1346, 0.5398], ["N", 0.7154, 0.2467, 0.5471], ["O", 0.0603, 0.9617, 0.7251], ["O", 0.4988, 0.9382, 0.5937], ["Al", 0.1051, 0.6956, 0.4959], ["O", 0.0492, 0.3903, 0.6162], ["Si", 0.7277, 0.1571, 0.9201], ["O", 0.2761, 0.3659, 0.5804], ["O", 0.4494, 0.5482, 0.6454], ["O", 0.247, 0.3492, 0.7761], ["Si", 0.9561, 0.78, 0.629], ["Si", 0.3794, 0.4818, 0.8702], ["Al", 0.7677, 0.6521, 0.7772], ["N", 0.427, 0.0684, 0.8459], ["N", 0.0328, 0.2114, 0.7695], ["Al", 0.2087, 0.6787, 0.7303], ["O", 0.4578, 0.7426, 0.4982], ["O", 0.841, 0.558, 0.7431], ["Al", 0.544, 0.5362, 0.7252], ["Si", 0.3302, 0.4784, 0.7783], ["Al", 0.4226, 0.8155, 0.6988], ["Si", 0.5078, 0.805, 0.6143], ["Si", 0.2087, 0.921, 0.5396], ["O", 0.711, 0.0792, 0.9601], ["Si", 0.8493, 0.993, 0.8613], ["Si", 0.2093, 0.9802, 0.7214], ["O", 0.2599, 0.6126, 0.6865], ["N", 0.943, 0.7386, 0.5088], ["O", 0.8463, 0.4161, 0.9711], ["O", 0.6157, 0.4727, 0.9441], ["N", 0.9993, 0.427, 0.47], ["Al", 0.0246, 0.1966, 0.8254], ["O", 0.8943, 0.1093, 0.5799], ["N", 0.2755, 0.6231, 0.7768], ["Si", 0.5585, 0.4514, 0.6415], ["Si", 0.3994, 0.8688, 0.4876], ["Si", 0.8823, 0.8672, 0.4901], ["O", 0.8411, 0.472, 0.8894], ["O", 0.0887, 0.7992, 0.654], ["Al", 0.2274, 0.873, 0.6378], ["Si", 0.6419, 0.5064, 0.4736], ["O", 0.4436, 0.3496, 0.8898], ["O", 0.8139, 0.9258, 0.8196], ["Si", 0.1851, 0.2131, 0.7737], ["O", 0.3356, 0.8682, 0.4411], ["Si", 0.1181, 0.4199, 0.5022], ["Si", 0.5738, 0.4595, 0.8117], ["O", 0.5187, 0.9475, 0.4663], ["Si", 0.9636, 0.5725, 0.72], ["N", 0.1553, 0.1184, 0.9724], ["Al", 0.7046, 0.8309, 0.6856], ["O", 0.8339, 0.0422, 0.7453], ["Si", 0.4439, 0.0291, 0.5608], ["O", 0.8755, 0.8885, 0.8934], ["O", 0.3851, 0.5247, 0.5317], ["N", 0.3779, 0.7847, 0.6457], ["Si", 0.7668, 0.5707, 0.8648], ["O", 0.84, 0.8409, 0.9742], ["O", 0.9062, 0.1972, 0.504], ["Si", 0.5975, 0.2059, 0.5172], ["Si", 0.8891, 0.3868, 0.9252], ["N", 0.3521, 0.9663, 0.5247], ["Si", 0.5068, 0.9803, 0.815], ["O", 0.2065, 0.8086, 0.5069], ["Al", 0.705, 0.3233, 0.7012], ["O", 0.4469, 0.5795, 0.8989], ["Si", 0.3311, 0.6305, 0.6456], ["Al", 0.6571, 0.9878, 0.4882], ["Al", 0.6155, 0.1945, 0.7754], ["O", 0.2532, 0.6144, 0.6054], ["N", 0.9805, 0.6741, 0.9446], ["O", 0.8508, 0.2638, 0.6994], ["O", 0.5039, 0.3179, 0.6341], ["O", 0.2587, 0.2506, 0.6492], ["O", 0.6398, 0.5078, 0.8535], ["O", 0.249, 0.1056, 0.7455], ["O", 0.572, 0.7237, 0.9599], ["N", 0.7338, 0.8077, 0.7547], ["N", 0.6359, 0.4623, 0.6859], ["Al", 0.4521, 0.1698, 0.8889], ["O", 0.5046, 0.6916, 0.7236], ["Al", 0.2532, 0.0193, 0.8438], ["O", 0.9667, 0.8967, 0.5977], ["O", 0.62, 0.224, 0.7264], ["O", 0.2485, 0.3799, 0.4769], ["O", 0.7436, 0.3905, 0.4719], ["O", 0.6261, 0.7948, 0.6415], ["O", 0.1908, 0.1541, 0.821], ["Al", 0.5815, 0.6197, 0.922], ["O", 0.3933, 0.1455, 0.5819], ["O", 0.1972, 0.0123, 0.8935], ["O", 0.5958, 0.2374, 0.9195], ["Al", 0.5018, 0.6366, 0.5344], ["N", 0.8759, 0.4612, 0.5532], ["O", 0.6279, 0.5531, 0.7759], ["O", 0.0236, 0.3294, 0.8511], ["N", 0.9642, 0.9608, 0.464], ["N", 0.4138, 0.3631, 0.9715], ["O", 0.4802, 0.2834, 0.5147], ["O", 0.6553, 0.1555, 0.4715], ["O", 0.5059, 0.7078, 0.5793], ["O", 0.1989, 0.5729, 0.9658], ["O", 0.2173, 0.8848, 0.5863], ["Si", 0.1666, 0.1396, 0.654], ["O", 0.9543, 0.0845, 0.8521], ["Al", 0.0014, 0.8285, 0.703], ["O", 0.2379, 0.4788, 0.8766], ["N", 0.0441, 0.6911, 0.7297], ["Si", 0.7597, 0.9553, 0.7753], ["Al", 0.7404, 0.3875, 0.5803], ["Si", 0.021, 0.0288, 0.5828], ["Al", 0.0365, 0.0912, 0.4911], ["Al", 0.3156, 0.7868, 0.7903], ["N", 0.8652, 0.8101, 0.6708], ["O", 0.4286, 0.4505, 0.7433], ["Al", 0.3968, 0.4036, 0.4976], ["N", 0.6466, 0.6041, 0.4351], ["O", 0.7324, 0.0736, 0.8801], ["N", 0.2847, 0.8433, 0.7316], ["N", 0.1197, 0.1361, 0.4465], ["O", 0.7434, 0.8517, 0.4691], ["Si", 0.229, 0.1167, 0.9247], ["O", 0.8384, 0.3892, 0.6271], ["O", 0.5051, 0.4461, 0.4603], ["Al", 0.9494, 0.1458, 0.7284], ["O", 0.6319, 0.5573, 0.5181], ["N", 0.6273, 0.0374, 0.7901], ["Si", 0.0729, 0.5573, 0.9439], ["Al", 0.8837, 0.3658, 0.5043], ["N", 0.4239, 0.4741, 0.8216], ["N", 0.125, 0.5556, 0.5288], ["O", 0.0495, 0.1927, 0.682], ["N", 0.4759, 0.8418, 0.7988], ["N", 0.1083, 0.1314, 0.6067], ["Al", 0.963, 0.3289, 0.6667], ["O", 0.821, 0.6362, 0.8265], ["O", 0.0913, 0.3108, 0.5339], ["Al", 0.8534, 0.7694, 0.9242], ["O", 0.73, 0.6702, 0.9018], ["Al", 0.1348, 0.2853, 0.5855], ["O", 0.7882, 0.9972, 0.5207], ["Al", 0.3718, 0.2701, 0.6135], ["Al", 0.2569, 0.5214, 0.5651], ["Si", 0.9362, 0.4814, 0.6039], ["O", 0.2115, 0.246, 0.9046], ["Al", 0.569, 0.8099, 0.755], ["O", 0.996, 0.4678, 0.6901], ["Al", 0.9452, 0.6181, 0.5465], ["N", 0.0399, 0.4171, 0.9299], ["N", 0.3828, 0.1087, 0.9349], ["Si", 0.5172, 0.3675, 0.9337], ["N", 0.2282, 0.0081, 0.6704], ["O", 0.8411, 0.2487, 0.9193], ["Al", 0.1319, 0.3647, 0.8848], ["N", 0.087, 0.0136, 0.5362], ["N", 0.9458, 0.6383, 0.6029], ["O", 0.5656, 0.0652, 0.5315], ["O", 0.5603, 0.8985, 0.7085], ["O", 0.6145, 0.3208, 0.8053]]}, "definitions": "The barrier for holes is the channel's valence edge less the insulator's, and that for electrons is the insulator's conduction edge less the channel's. By our own rule, the glass's valence edge passes over one filled level for every 20 anions, which in oxides usually puts it 0.2 to 0.7 eV under the highest, and with nitrogen can put it further. Its conduction edge passes over up to as many empty levels that are spread over fewer than ten atoms.", "run_times": ["r²SCAN and HSE06 on the channel's crystal in our DFT code (8 atoms): 49 s on 16 vCPUs (AMD EPYC).", "melt, quench and vibrations of the glass with PET-MAD, 6 runs (126 atoms): 1,967 to 2,327 s each on 4 vCPUs (Intel Xeon).", "r²SCAN relaxation of the glass in our DFT code, 6 runs (126 atoms): 115 to 253 s each on 16 vCPUs (AMD EPYC, Intel Xeon).", "levels of the glass in our DFT code, once with HSE06 and twice with dielectric-dependent PBE0, 6 runs (126 atoms): 173 to 290 s each on 16 vCPUs (AMD EPYC, Intel Xeon).", "melt and quench of the insulator on the channel with PET-MAD, 10 runs (250 atoms): 759 to 1,618 s each on 16 vCPUs (AMD EPYC, Intel Xeon).", "r²SCAN relaxation of the stack in our DFT code, 10 runs (250 atoms): 157 to 371 s each on 16 vCPUs (AMD EPYC, Intel Xeon)."]}